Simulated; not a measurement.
{"formula": "C16H14O4", "space_group": "Cc", "property": "Bader charges", "method": {"name": "r²SCAN+rVV10, with Bader's analysis of the density", "program": "our DFT code", "known_error": "In our tests on over 100 crystals, our DFT code's and VASP's mean charges of an element differed by 0.01 e in the median, and by about 0.3 e at most, in perchlorates, where our DFT code's match a calculation with all the electrons."}, "notes": ["Sites are numbered by element in the order of the structure's list, and are given only where an element's atoms differ by 0.05 e or more.", "A Bader charge is not an oxidation state: in a salt it's usually smaller, and in an alloy it also counts how the atoms share the space.", "Our own script averages the atoms' charges, and gives any maximum of the density on a bond between two like atoms of a non-metal or metalloid to those atoms.", "The remaining notes are on the crystal's structure and ground state.", "In a crystal of molecules, the gap in r²SCAN+rVV10 was typically 35 to 45% narrower than by G₀W₀ in our tests."], "values": {"mean_charges_e": {"C": 0.23, "H": 0.07, "O": -1.18}, "charges_of_unlike_sites_e": {"C1": 0.47, "C2": 1.01, "C3": -0.02, "C4": -0.01, "C5": 0.52, "C6": 0.0, "C7": -0.04, "C8": -0.03, "C9": -0.03, "C10": -0.05, "C11": -0.02, "C12": -0.03, "C13": 0.51, "C14": -0.03, "C15": 0.49, "C16": 1.0, "H1": 0.08, "H2": 0.05, "H3": 0.1, "H4": 0.13, "H5": 0.07, "H6": 0.07, "H7": 0.07, "H8": 0.05, "H9": 0.1, "H10": 0.08, "H11": 0.05, "H12": 0.04, "H13": 0.05, "H14": 0.06}, "mean_basin_volumes_Å3": {"C": 9.7, "H": 6.1, "O": 15.9}}, "structure": {"cell": {"a": 15.691, "b": 11.028, "c": 7.695, "beta": 113.85}, "sites": [["C", "4a", 0, 0.0185, 0], ["C", "4a", 0.0008, 0.3318, 0.7385], ["C", "4a", 0.0961, 0.346, 0.8802], ["C", "4a", 0.1173, 0.4349, 0.0205], ["C", "4a", 0.1205, 0.1263, 0.2452], ["C", "4a", 0.1446, 0.2215, 0.3767], ["C", "4a", 0.1674, 0.2708, 0.8766], ["C", "4a", 0.1885, 0.0449, 0.2409], ["C", "4a", 0.208, 0.4504, 0.1539], ["C", "4a", 0.2362, 0.2333, 0.5041], ["C", "4a", 0.2576, 0.2839, 0.009], ["C", "4a", 0.2795, 0.0572, 0.3723], ["C", "4a", 0.2782, 0.3746, 0.148], ["C", "4a", 0.3045, 0.1511, 0.5058], ["C", "4a", 0.3957, 0.4793, 0.4036], ["C", "4a", 0.3997, 0.1653, 0.6472], ["H", "4a", 0.0215, 0.0676, 0.576], ["H", "4a", 0.0304, 0.0262, 0.8951], ["H", "4a", 0.0621, 0.4922, 0.0248], ["H", "4a", 0.0911, 0.2849, 0.373], ["H", "4a", 0.1503, 0.2021, 0.7671], ["H", "4a", 0.1709, 0.026, 0.635], ["H", "4a", 0.2226, 0.4815, 0.7635], ["H", "4a", 0.2555, 0.3071, 0.6061], ["H", "4a", 0.3142, 0.2275, 0.0086], ["H", "4a", 0.3329, -0.0055, 0.3726], ["H", "4a", 0.365, 0.4667, 0.5073], ["H", "4a", 0.3717, 0.4335, 0.8322], ["H", "4a", 0.4116, 0.2457, 0.7405], ["H", "4a", 0.4472, 0.1182, 0.2687], ["O", "4a", 0.0292, 0.1187, 0.1286], ["O", "4a", 0.3689, 0.3825, 0.2695], ["O", "4a", 0.4635, 0.0956, 0.6691], ["O", "4a", 0.4792, 0.2301, 0.0951]], "relaxed_in": "r²SCAN+rVV10", "starting_structure": "a measured one from the Crystallography Open Database"}, "ground_state": {"method": "r²SCAN+rVV10", "program": "our DFT code", "energy_above_hull_meV_per_atom": 235, "magnetic_order": "none"}, "notes_on_the_results": {"notes": ["The remaining notes are on the crystal's structure and ground state.", "Its volume ends 5% smaller than in the measured structure from which it began. The calculation leaves out thermal and zero-point expansion."]}, "run_times": {"this_property": ["Our DFT code, r²SCAN+rVV10 single point with Bader charges (68 atoms, 75 k-points): 32 s on 16 vCPUs (AMD EPYC)."]}}